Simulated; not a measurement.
{"formula": "Pd5Au4In", "space_group": "P4/mmm", "property": "Bader charges", "method": {"name": "r²SCAN, with Bader's analysis of the density", "program": "our DFT code", "known_error": "In our tests on over 100 crystals, our DFT code's and VASP's mean charges of an element differed by 0.01 e in the median, and by about 0.3 e at most, in perchlorates, where our DFT code's match a calculation with all the electrons."}, "notes": ["Sites are numbered by element in the order of the structure's list, and are given only where an element's atoms differ by 0.05 e or more.", "A Bader charge is not an oxidation state: in a salt it's usually smaller, and in an alloy it also counts how the atoms share the space.", "Our own script averages the atoms' charges, and gives any maximum of the density on a bond between two like atoms of a non-metal or metalloid to those atoms.", "Electrons between the atoms, as in an electride, count as an atom's unless the density has a maximum there.", "The values leave out spin–orbit coupling."], "structure": {"cell": {"a": 3.287, "c": 15.238}, "sites": [["Pd", "1a", 0, 0, 0], ["Pd", "2g", 0, 0, 0.1997], ["Pd", "2g", 0, 0, 0.402], ["Au", "2h", 0.5, 0.5, 0.0993], ["Au", "2h", 0.5, 0.5, 0.2976], ["In", "1d", 0.5, 0.5, 0.5]], "relaxed_in": "r²SCAN", "starting_structure": "a calculated one from the Alexandria database"}, "values": {"mean_charges_e": {"Pd": -0.04, "Au": -0.15, "In": 0.81}, "charges_of_unlike_sites_e": {"Pd1": 0.1, "Pd2": 0.1, "Pd3": -0.25, "Au1": -0.12, "Au2": -0.18}, "mean_basin_volumes_Å3": {"Pd": 15.7, "Au": 17.8, "In": 14.8}}, "ground_state": {"method": "r²SCAN", "program": "our DFT code", "energy_above_hull_meV_per_atom": 36, "magnetic_order": "none"}, "run_times": {"this_property": ["Our DFT code, r²SCAN single point with Bader charges (10 atoms, 512 k-points): 29 s on 4 vCPUs (AMD EPYC)."]}}